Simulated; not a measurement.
{"formula": "BaNb7O9", "space_group": "P4/mmm", "property": "surface energy and work function", "of": {"face": "(1 0 1)", "terminations": ["Nb2O2, with NbO at 0.67 Å beneath it as cut", "2 O, with Nb2O2 at 0.66 Å beneath it as cut"]}, "method": {"name": "r²SCAN on a slab", "program": "dft", "known_error": "In our r²SCAN tests, work functions were 0.2 eV too low on average and up to 0.7 (37 faces of 16 crystals), and five elements' mean surface energies within 21% of measurement; compounds' are untested."}, "notes": ["The surface stress is rough: in our test on one face of a metal, it went from 0.8 to 1.9 N/m with the mesh and the thickness.", "The slab's two sides differ, so its energy and stress are their means, and any pair of numbers is in the order of the terminations.", "The slab is bare and stoichiometric. A learned potential (PET-OMat) chose its cut and starting positions, from which r²SCAN relaxed it, with its middle held. A reconstruction may have been missed, and no other thickness was tried."], "structure": {"cell": {"a": 4.2, "c": 12.451}, "sites": [["Ba", "1a", 0, 0, 0], ["Nb", "1d", 0.5, 0.5, 0.5], ["Nb", "2h", 0.5, 0.5, 0.1684], ["Nb", "4i", 0, 0.5, 0.3284], ["O", "1c", 0.5, 0.5, 0], ["O", "2e", 0, 0.5, 0.5], ["O", "2g", 0, 0, 0.3344], ["O", "4i", 0, 0.5, 0.1609]], "relaxed_in": "r²SCAN", "starting_structure": "a measured one from the Crystallography Open Database", "slab": {"atoms": 51, "thickness_A": 11.9, "surface_cell": {"a": 4.2, "b": 13.14, "gamma": 90.0}}}, "values": {"mean_surface_energy_J_per_m2": 1.86, "work_function_eV": [2.83, 3.77], "mean_tensile_surface_stress_averaged_over_directions_N_per_m": 1.2, "outer_atoms_move_out_from_slab_middle_A": [{"O": {"least": 0.03, "greatest": 0.16}, "Nb": -0.11}, {"O": -0.2}]}, "ground_state": {"method": "r²SCAN", "program": "dft", "energy_above_hull_meV_per_atom": 0, "magnetic_order": "none"}, "notes_on_the_results": {"notes": ["The cut breaks 14.5 Nb–Nb (2.89 to 3.00 Å), 12.7 Nb–O (2.10 to 2.14 Å) and 7.2 Ba–O (2.90 to 2.97 Å) bonds per nm², for the two new faces together.", "Another cut of this face gives 1.78 J/m²."]}, "run_times": {"this_property": ["The learned potential PET-OMat, first guess at the structure, which DFT may not use (17 atoms): 11 s on 4 vCPUs (AMD EPYC).", "The learned potential PET-OMat, screening and relaxations of candidate slabs, 3 runs (at most 112 atoms): from 36 s (1 face) to 4.4 min (12 faces) on 16 vCPUs (AMD EPYC), summing to 7.2 min.", "r²SCAN relaxation in a fixed cell, 4 runs (cell with vacuum): from 24 s (17 atoms, 81 k-points, 6 steps) to 14 min (102 atoms, 15 k-points, 8 steps) on 16 vCPUs (AMD EPYC), summing to 28 min.", "r²SCAN single point (17 atoms, 169 k-points, cell with vacuum): 66 s on 4 vCPUs (AMD EPYC).", "r²SCAN single point, 7 runs: from 9 s (17 atoms, 1,014 k-points) to 3.1 min (102 atoms, 35 k-points, cell with vacuum) on 16 vCPUs, summing to 7.5 min.", "Together these used 11 vCPU-hours.", "These runs were for 4 cuts of its faces together."]}}